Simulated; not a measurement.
{"formula": "TiSi", "space_group": "Pnma", "property": "dilute substitutional solute", "of": {"solute": "Zr"}, "method": {"name": "r²SCAN supercell, relaxed in a fixed cell and corrected for its strain", "program": "dft", "known_error": "In pure non-magnetic metals, plain r²SCAN missed 22 measured heats of solution by 0.13 eV on average and up to 0.5, 32 changes of volume by 0.6 Å³ and up to 3.8, with transition metals' the worst, and 18 bindings with a vacancy by 0.07 eV and up to 0.2, and all three heats at saturation were 0.3 to 0.7 eV too high; no compound was checked."}, "notes": ["One atom of Zr took the place of one of Ti or Si in a supercell of 64 atoms that repeats every 10.0 Å, and the atoms were relaxed in the fixed cell. Each of two unlike sites was calculated.", "No site between the atoms was calculated. Each relaxation kept its starting symmetry, so a lower form with less would have been missed. Zero-point motion and the entropy of vibrations are left out."], "structure": {"cell": {"a": 6.508, "b": 3.631, "c": 4.99}, "sites": [["Ti", "4c", 0.1759, 0.25, 0.1284], ["Si", "4c", 0.044, 0.25, 0.6448]], "relaxed_in": "r²SCAN", "starting_structure": "a calculated one from the Materials Project"}, "values": {"replaces": "Ti", "heat_of_solution_from_its_element_eV": -1.59, "chemical_potential_of_the_replaced_atom_for_that_heat_from_its_element_eV": -1.54, "heat_of_solution_at_saturation_eV": 0.33, "change_of_volume_Å3_per_solute_atom": 6.5}, "ground_state": {"method": "r²SCAN", "program": "dft", "energy_above_hull_meV_per_atom": 0, "magnetic_order": "none"}, "notes_on_the_results": {"notes": ["Its heat of solution on Ti is −1.59 eV, counted from ω-Zr (space group P6/mmm, lower in r²SCAN than its usual form), so dissolving it gives off heat. That is for the growth of the host that favours the solute most, with a chemical potential, counted from the element at 0 K, of −1.54 eV for Ti, in equilibrium with solid TiSi₂ from the Materials Project. It would be 3.18 eV on Si, in the growth that favours each. At saturation the heat on Ti is 0.33 eV, with chemical potentials, counted from the elements at 0 K, of −1.91 eV for Zr and −1.54 eV for Ti, in equilibrium with solid ZrSi from the Materials Project. The higher that is, the less dissolves.", "Relaxing moves the nearest atoms: 7 Si by 0.06 Å outwards on average. By the cell's stress and the host's bulk modulus, each atom of Zr would swell the crystal by 6.5 Å³, or 44% of a mean atom's volume. For the fixed cell's strain, 0.01 eV has been taken off its energy there. The Zr has next to no moment."]}, "run_times": {"this_property": ["Choice of a supercell: 2 s on 16 vCPUs (Intel Xeon).", "r²SCAN single point, 3 runs (8 atoms, 1,152 k-points): 18 to 19 s each on 4 vCPUs (AMD EPYC), summing to 55 s.", "r²SCAN single point, 4 runs (64 atoms): from 70 s (3×3×3 k-mesh, spin-polarised) to 2.3 min (144 k-points) on 16 vCPUs, summing to 7.6 min.", "r²SCAN relaxation in a fixed cell, 4 runs (64 atoms, 3×3×3 k-mesh): from 46 s (4 steps) to 1.9 min (9 steps) on 16 vCPUs (AMD EPYC), summing to 4.3 min.", "Together these used 3.2 vCPU-hours.", "Its runs, timed or not, include those on the perfect crystal, but not any shared ones behind its elements' energies and its competing phases."]}}